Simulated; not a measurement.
{"formula": "C10H8Br2HgN2S2", "space_group": "C2/c", "property": "Bader charges", "method": {"name": "r²SCAN+rVV10, with Bader's analysis of the density", "program": "our DFT code", "known_error": "In our tests on over 100 crystals, our DFT code's and VASP's mean charges of an element differed by 0.01 e in the median, and by about 0.3 e at most, in perchlorates, where our DFT code's match a calculation with all the electrons."}, "notes": ["Sites are numbered by element in the order of the structure's list, and are given only where an element's atoms differ by 0.05 e or more.", "A Bader charge is not an oxidation state: in a salt it's usually smaller, and in an alloy it also counts how the atoms share the space.", "Our own script averages the atoms' charges, and gives any maximum of the density on a bond between two like atoms of a non-metal or metalloid to those atoms.", "The values leave out spin–orbit coupling.", "The remaining notes are on the crystal's structure and ground state.", "The gap in r²SCAN+rVV10 is typically 20 to 30% too narrow, by our tests."], "values": {"mean_charges_e": {"N": -1.32, "H": 0.1, "Hg": 0.76, "C": 0.18, "S": 0.12, "Br": -0.48}, "charges_of_unlike_sites_e": {"C1": -0.19, "C2": 0.0, "C3": 0.55, "C4": 0.55, "C5": 0.0}, "mean_basin_volumes_Å3": {"N": 14.2, "H": 6.6, "Hg": 23.0, "C": 10.2, "S": 23.8, "Br": 41.0}}, "structure": {"cell": {"a": 13.357, "b": 9.677, "c": 11.024, "beta": 92.36}, "sites": [["N", "8f", 0.0264, 0.1726, 0.415], ["H", "8f", 0.1029, 0.3062, 0.8582], ["H", "8f", 0.113, 0.1296, 0.0207], ["H", "8f", 0.1672, 0.2297, 0.3626], ["H", "8f", 0.1897, 0.414, 0.5177], ["Hg", "4e", 0, 0.0069, 0.25], ["C", "8f", 0.0445, 0.3749, 0.5929], ["C", "8f", 0.0413, 0.2936, 0.9181], ["C", "8f", 0.047, 0.1944, 0.0086], ["C", "8f", 0.1091, 0.2505, 0.4262], ["C", "8f", 0.1215, 0.353, 0.513], ["S", "8f", 0.0637, 0.5058, 0.7031], ["Br", "8f", 0.1822, 0.0476, 0.7242]], "relaxed_in": "r²SCAN+rVV10", "starting_structure": "a measured one from the Crystallography Open Database"}, "ground_state": {"method": "r²SCAN+rVV10", "program": "our DFT code", "energy_above_hull_meV_per_atom": 273, "magnetic_order": "none"}, "notes_on_the_results": {"notes": ["The basins leave out 6% of the cell, where the density is under 0.001 electrons per bohr³.", "The remaining notes are on the crystal's structure and ground state.", "Its volume ends 6% smaller than in the measured structure from which it began. The calculation leaves out thermal and zero-point expansion."]}, "run_times": {"this_property": ["Our DFT code, r²SCAN+rVV10 single point with Bader charges (50 atoms, 60 k-points): 32 s on 16 vCPUs (AMD EPYC)."]}}